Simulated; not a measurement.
{"formula": "CaAg2(CO3)2", "space_group": "P-3", "property": "band gap under pressure", "method": {"name": "r²SCAN+rVV10, from cells of slightly less and more volume with the shape and atoms relaxed, at 0 K", "program": "dft", "known_error": "In our tests of r²SCAN on nine mostly stiff crystals without moments, the gap's dE/d ln V was on average 1.0 eV from the measured one and its dE/dP 7 meV per GPa, though a soft crystal's error per GPa can be many times that."}, "notes": ["The remaining notes are on the crystal's structure and ground state.", "r²SCAN+rVV10 puts Cu's and Ag's filled d levels too high, so such a compound's gap is typically 0.8 to 1.5 eV too narrow, and can close."], "caution": "Some of these results are doubtful; see the notes after them.", "values": {"gap_slope_with_pressure_meV_per_GPa": 57.3, "gap_slope_with_log_volume_eV": -2.56, "least_direct_gap_slope_with_log_volume_eV": -2.94, "hydrostatic_bulk_modulus_GPa": 44.7}, "structure": {"cell": {"a": 5.319, "c": 5.811}, "sites": [["Ag", "2d", "1/3", "2/3", 0.2888], ["Ca", "1a", 0, 0, 0], ["C", "2d", "1/3", "2/3", 0.7694], ["O", "6g", 0.1242, 0.4014, 0.7686]], "relaxed_in": "r²SCAN+rVV10", "starting_structure": "a calculated one from the Alexandria database"}, "ground_state": {"method": "r²SCAN+rVV10", "program": "dft", "energy_above_hull_meV_per_atom": 72, "band_gap_eV": 2.57, "magnetic_order": "none"}, "notes_on_the_results": {"notes": ["With 2% less and more volume (steps of 0.02 in ln V), and the shape and atoms relaxed, the pressure changes by +0.96 and −0.83 GPa, which is a bulk modulus of 44.7 GPa. Each 1% of volume changes a by 0.08% and c by 0.85%.", "The r²SCAN+rVV10 gap changes by +53 meV when squeezed and by −50 meV when stretched, so dE/d ln V is −2.56 eV and dE/dP is 57.3 meV per GPa.", "The least direct gap changes by +62 meV when squeezed and by −56 meV when stretched, so its dE/d ln V is −2.94 eV and its dE/dP is 65.9 meV per GPa.", "In this method a strain lowers the structure's energy, so it is mechanically unstable, and these results are for it with its symmetry kept."]}, "run_times": {"this_property": ["r²SCAN+rVV10 relaxation in a fixed cell, 5 runs (11 atoms, 324 k-points): from 7 s (1 step) to 9 s (5 steps) on 16 vCPUs (AMD EPYC), summing to 39 s.", "r²SCAN+rVV10 single point with band energies, 3 runs (11 atoms, 81 k-points, bands at 49 k-points): 8 to 9 s each on 4 vCPUs (AMD EPYC), summing to 26 s.", "Together these used 12 vCPU-minutes."]}}